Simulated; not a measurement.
{"property": "hyperfine couplings of a paramagnetic defect, as ESR and ENDOR would see them", "host": "monoclinic ZrO₂", "formula": "ZrO2", "defect": "Y on a site of Zr next to an interstitial H", "symbol": "Y_Zr–H_i", "charge": 1, "spin_S": "1/2", "method": "Every coupling is calculated by DFT, and not measured, in the plane-wave PAW program VASP 6.6.1 (a patched build), with the tensors as in Szász, Hornos, Marsman and Gali (Phys. Rev. B 88, 075202). Each is under its method's name: the screened hybrid HSE06; DD-PBE0, an unscreened hybrid with a share of 1/ε∞ = 0.206 of exact exchange (with ε∞ from r²SCAN in our DFT code); the meta-GGA r²SCAN; or the GGA PBEsol. With less exact exchange a trapped carrier tends to spread further. The cell has 144 sites, on r²SCAN's lattice from our DFT code, with the Γ point alone, a cutoff of 400 eV and the PAW files H, O, Y_sv and Zr_sv_GW. The starting structure and the spin came from an earlier search over sites, shapes and spins, in r²SCAN and HSE06 in our DFT code. HSE06 relaxed it at that spin, aiming at forces under 0.05 eV/Å. Each method was then made self-consistent at that one structure and spin, from HSE06's orbitals. The contact term includes VASP's perturbative term for the core's polarisation at O, which VASP finds with a GGA's potential in every method. It leaves out the frozen core's polarisation at Y and Zr. The calculation is scalar-relativistic, with no spin–orbit coupling, and so has no g shift and no orbital term. It has no vibrations either. Nuclear spins, moments and abundances are from EasySpin's table, after Stone (IAEA INDC(NDS)-0658 and 0650).", "lab_check": "For nuclei other than transition-metal guests' own, the method passed its check against 73 measured couplings of 45 centres: HSE06's median error in a coupling's size was 7%, with 65 within 30%. DD-PBE0's was 7%, r²SCAN's 10% and PBEsol's 19%. HSE06's median error in 16 measured quadrupole couplings' sizes was 8%, and 58 of 71 centres had the point group of their source's model. Signs weren't checked, and many of the measured values were read from abstracts or from others' tables. Another 8 measured centres have no finished calculation.", "known_error": "In tests in HSE06 on a few centres, the largest coupling of the atom with the most spin changed by up to 7% in a cell twice as large (5 centres, in SiC, AlN, Si₃N₄ and HfO₂), by up to 3% with a higher cutoff and finer grids (9 centres), and by under 1% when relaxed further (10). In the first two of those tests, weaker couplings changed by up to 11% and 6%. All of those were at the Γ point. For five more centres in smaller cells of InGaZnO₄, In₂O₃ and ZnO, three of them at a mean-value point, the higher cutoff and finer grids changed none by over 4%. In narrower gaps the spin reaches further, and the errors are larger: for Se⁺ in Si, in PBEsol, 512 sites on a mesh changed the nearest Si's coupling by about 20%, and a weaker one by over a factor of two. Each PAW file was tested on a few small radicals or free ions, against all-electron X2C in PySCF in the same functional, with the coupling's operator by our own code. Each isotope below has VASP's error in a for the worst test with s-like spin, and for the worst with pure p or d spin, whose a comes from polarisation alone, where there was such a test. Those errors are percentages of the all-electron HSE06 value, and a positive one lies on the side away from zero. With p or d spin, much of r²SCAN's and PBEsol's difference from HSE06 in a is this error in the core's treatment, so b and the atoms' spins compare the functionals more fairly. The field gradients weren't tested in that way. Quadrupole couplings of B, Zn, Ga, Ge and In may be somewhat off. Searching 61 defects again, with three times the random moves, found a lower state at 7 of their 183 stable charges (4%).", "definitions": "Couplings are for H = S·A·I, with the state's whole spin S, and include the sign of the isotope's magnetic moment. The isotropic part a is the contact term. The axial part b is half of the dipolar principal value of largest size, so an axial tensor has a + 2b along its axis and a − b across it. At g = 2, 28.0 MHz splits a line by 1 mT. Vzz is the electric field gradient's principal value of largest size, and η is |Vxx − Vyy|/|Vzz|. In the methods other than HSE06, b and Vzz are from the principal values whose axes lie nearest to HSE06's. An atom's spin is the net spin, in electrons, of all the space that is nearer to it than to any other atom, so a vacancy's is shared among its neighbours. The parts by angular momentum are those within its PAW sphere, which misses much of a diffuse orbital and can take in some of a neighbour's. Places are in Å from the defect's middle. They and the axes are in the Cartesian frame of the primitive cell below. A small v is a vacancy.", "notes": ["The search met a lower state, at this charge or another, in which the host had rearranged further or another defect had formed. That state wasn't taken as a start.", "A small a of Zr is rough, and wasn't used in finding the point group. The couplings were calculated with VASP's fine grid doubled. "], "structure_in_HSE06": {"in_words": "One H lies between the sites, with 1 O at 0.98 Å. One Y lies on a 7-fold site of Zr, with 7 O at 2.16 to 2.47 Å and 1 H at 2.78 Å. Those two atoms are 2.78 Å apart.", "atoms_as_element_x_y_z_spin": ["H 0.41 1.33 -0.06 0.00", "Y -0.41 -1.33 0.06 0.01", "O 0.78 0.53 -0.49 0.01", "O 1.37 2.90 0.35 0.00", "O 1.50 -2.27 0.42 0.01", "O -1.10 -2.78 -1.42 0.01", "O -1.52 -2.83 1.32 0.00", "O -0.99 2.54 -1.35 0.00", "O -1.94 -0.01 1.11 0.00", "O -1.46 -0.11 -1.65 0.00", "Zr 2.73 1.47 -0.37 0.00", "O 0.45 -0.49 2.23 0.53", "O -1.43 2.51 1.26 0.00", "Zr 0.07 1.02 -2.63 0.00", "O 1.84 2.08 -2.26 0.00", "Zr -0.34 4.07 0.04 0.00", "O 0.10 0.15 4.42 0.43"]}, "spin_on_all_atoms_by_element": {"HSE06": {"H": 0.0, "O": 1.04, "Y": 0.01, "Zr": -0.04}, "DD-PBE0": {"H": 0.0, "O": 1.03, "Y": 0.01, "Zr": -0.04}, "r²SCAN": {"H": 0.0, "O": 1.04, "Y": 0.01, "Zr": -0.04}, "PBEsol": {"H": 0.0, "O": 1.03, "Y": 0.01, "Zr": -0.03}}, "isotopes": {"⁸⁹Y": {"I": "1/2", "γ/2π_MHz/T": -2.095, "natural_abundance_percent": 100.0, "tests_on_radicals": {"with pure d spin": "none", "with s-like spin": {"all_electron_a_in_HSE06_MHz": -782, "VASP's_error_percent": {"HSE06": 3, "r²SCAN": 4, "PBEsol": 3}}, "VASP's_error_in_b_in_HSE06_percent": 8}}, "¹H": {"I": "1/2", "γ/2π_MHz/T": 42.577, "natural_abundance_percent": 99.9885, "tests_on_radicals": {"with s-like spin": {"all_electron_a_in_HSE06_MHz": 1440, "VASP's_error_percent": {"HSE06": 0, "r²SCAN": 1, "PBEsol": 0}}}}, "¹⁷O": {"I": "5/2", "γ/2π_MHz/T": -5.774, "Q_barn": -0.0256, "natural_abundance_percent": 0.038, "tests_on_radicals": {"with s-like spin": {"all_electron_a_in_HSE06_MHz": -275, "VASP's_error_percent": {"HSE06": 3, "r²SCAN": 15, "PBEsol": 6}}, "with pure p spin": {"all_electron_a_in_HSE06_MHz": -58.8, "VASP's_error_percent": {"HSE06": 5, "r²SCAN": 69, "PBEsol": 19}}, "VASP's_error_in_b_in_HSE06_percent": 2}}, "⁹¹Zr": {"I": "5/2", "γ/2π_MHz/T": -3.975, "Q_barn": -0.176, "natural_abundance_percent": 11.22, "tests_on_radicals": {"with pure d spin": {"all_electron_a_in_HSE06_MHz": 241, "VASP's_error_percent": {"HSE06": 16, "r²SCAN": 58}}, "with s-like spin": {"all_electron_a_in_HSE06_MHz": -255, "VASP's_error_percent": {"HSE06": -12, "r²SCAN": -9, "PBEsol": -10}}, "VASP's_error_in_b_in_HSE06_percent": 0}}}, "about_the_shells": "No symmetry was imposed on the runs. The approximate point group has those of the crystal's operations that keep the nearby atoms within 0.07 Å (0.2 Å in a flexible network, if its bonds match), and the main spins and their couplings within 15%, in HSE06 or on a mesh if one was run. Spins and tensors are averaged over it, since the supercell and its k-point often have less symmetry than the defect. Where they split like nuclei by more than that, the group found is too low. A shell is the nuclei of one element that lie about as far from the defect's middle and whose principal values match within about 5% of the largest, by symmetry or by chance. Its values are their mean, and its place, neighbours and axis are those of one of them. Only the defect's own atoms, those with the most spin and the most strongly coupled are given, and none that lies nearly as close to the defect's image in the next cell. The values are for one frozen structure, whose spin can be gathered on fewer atoms than ESR finds. A real centre that hops or tunnels between like distortions shows their average, and one on another of the host's sites may differ.", "approximate_point_group": "C1", "shells": [{"nucleus": "⁸⁹Y", "count": 1, "role": "the defect's own", "place_Å": "-0.41 -1.33 0.06", "from_the_nearest_atom_with_the_most_spin_Å": 2.47, "neighbours": "7 O at 2.16 to 2.47 Å", "spin_on_each_atom": {"HSE06": 0.006, "DD-PBE0": 0.006, "r²SCAN": 0.005, "PBEsol": 0.005}, "spin_in_its_sphere_in_HSE06": {"p": 0.007, "d": 0.003, "f": 0.003}, "isotropic_a_MHz": {"HSE06": -0.62, "DD-PBE0": -0.46, "r²SCAN": -0.12, "PBEsol": 0.72}, "axial_b_MHz": {"HSE06": -1.97, "DD-PBE0": -1.97, "r²SCAN": -2.04, "PBEsol": -1.85}, "principal_values_in_HSE06_MHz": [-4.55, 1.38, 1.32], "axis_of_b_in_HSE06": "0.34 0.38 0.86"}, {"nucleus": "¹H", "count": 1, "role": "the defect's own", "place_Å": "0.41 1.33 -0.06", "from_the_nearest_atom_with_the_most_spin_Å": 2.93, "neighbours": "1 O at 0.98 Å and 1 Zr at 2.35 Å", "spin_on_each_atom": {"HSE06": -0.001, "DD-PBE0": 0.0, "r²SCAN": 0.0, "PBEsol": 0.0}, "isotropic_a_MHz": {"HSE06": -0.29, "DD-PBE0": -0.3, "r²SCAN": -0.46, "PBEsol": -0.46}, "axial_b_MHz": {"HSE06": 1.94, "DD-PBE0": 1.9, "r²SCAN": 1.77, "PBEsol": 1.55}, "principal_values_in_HSE06_MHz": [3.59, -2.92, -1.55], "axis_of_b_in_HSE06": "0.06 -0.69 0.73"}, {"nucleus": "¹⁷O", "count": 1, "role": "the one with the most spin in HSE06", "place_Å": "0.45 -0.49 2.23", "neighbours": "2 Zr at 2.08 to 2.13 Å, 1 O at 2.31 Å and 1 Y at 2.47 Å", "spin_on_each_atom": {"HSE06": 0.531, "DD-PBE0": 0.518, "r²SCAN": 0.486, "PBEsol": 0.421}, "spin_in_its_sphere_in_HSE06": {"s": 0.011, "p": 0.445}, "isotropic_a_MHz": {"HSE06": -56.6, "DD-PBE0": -51.8, "r²SCAN": -77.8, "PBEsol": -33.2}, "core's_part_of_a_in_HSE06_MHz": 71.1, "axial_b_MHz": {"HSE06": -82.5, "DD-PBE0": -80.5, "r²SCAN": -75.5, "PBEsol": -62.9}, "principal_values_in_HSE06_MHz": [-222, 26.7, 25.0], "axis_of_b_in_HSE06": "-0.06 -0.01 1.00", "quadrupole_coupling_eQVzz/h_MHz": {"HSE06": -9.49, "DD-PBE0": -9.22, "r²SCAN": -8.4, "PBEsol": -6.92}, "η_in_HSE06": 0.32}, {"nucleus": "¹⁷O", "count": 1, "place_Å": "0.10 0.15 4.42", "from_the_nearest_atom_with_the_most_spin_Å": 2.31, "neighbours": "3 Zr at 2.14 to 2.17 Å and 1 O at 2.31 Å", "spin_on_each_atom": {"HSE06": 0.434, "DD-PBE0": 0.433, "r²SCAN": 0.416, "PBEsol": 0.377}, "spin_in_its_sphere_in_HSE06": {"s": 0.01, "p": 0.368}, "isotropic_a_MHz": {"HSE06": -58.1, "DD-PBE0": -53.5, "r²SCAN": -74.4, "PBEsol": -34.9}, "core's_part_of_a_in_HSE06_MHz": 59.4, "axial_b_MHz": {"HSE06": -69.1, "DD-PBE0": -68.7, "r²SCAN": -65.8, "PBEsol": -57.5}, "principal_values_in_HSE06_MHz": [-196, 11.5, 10.5], "axis_of_b_in_HSE06": "-0.30 0.48 0.83", "quadrupole_coupling_eQVzz/h_MHz": {"HSE06": -7.17, "DD-PBE0": -7.14, "r²SCAN": -6.78, "PBEsol": -5.85}, "η_in_HSE06": 0.2}, {"nucleus": "⁹¹Zr", "count": 1, "place_Å": "-0.87 1.05 2.70", "from_the_nearest_atom_with_the_most_spin_Å": 2.08, "neighbours": "7 O at 2.08 to 2.19 Å", "spin_on_each_atom": {"HSE06": -0.022, "DD-PBE0": -0.02, "r²SCAN": -0.019, "PBEsol": -0.013}, "spin_in_its_sphere_in_HSE06": {"s": -0.003, "p": -0.001, "d": -0.016}, "isotropic_a_MHz": {"HSE06": 12.6, "DD-PBE0": 11.4, "r²SCAN": 11.5, "PBEsol": 9.55}, "axial_b_MHz": {"HSE06": -0.8, "DD-PBE0": -0.75, "r²SCAN": -0.72, "PBEsol": -0.54}, "principal_values_in_HSE06_MHz": [14.0, 12.8, 11.0], "axis_of_b_in_HSE06": "0.76 0.60 0.25", "quadrupole_coupling_eQVzz/h_MHz": {"HSE06": -32.7, "DD-PBE0": -32.6, "r²SCAN": -32.6, "PBEsol": -31.8}, "η_in_HSE06": 0.56}, {"nucleus": "¹⁷O", "count": 1, "place_Å": "-0.39 -0.45 7.12", "from_the_nearest_atom_with_the_most_spin_Å": 4.96, "neighbours": "3 Zr at 2.06 to 2.14 Å", "spin_on_each_atom": {"HSE06": 0.021, "DD-PBE0": 0.023, "r²SCAN": 0.034, "PBEsol": 0.044}, "spin_in_its_sphere_in_HSE06": {"s": 0.001, "p": 0.019}, "isotropic_a_MHz": {"HSE06": -3.27, "DD-PBE0": -3.19, "r²SCAN": -5.6, "PBEsol": -2.9}, "core's_part_of_a_in_HSE06_MHz": 3.1, "axial_b_MHz": {"HSE06": -3.72, "DD-PBE0": -4.03, "r²SCAN": -5.59, "PBEsol": -6.89}, "principal_values_in_HSE06_MHz": [-10.7, 0.57, 0.33], "axis_of_b_in_HSE06": "-0.34 -0.59 0.73", "quadrupole_coupling_eQVzz/h_MHz": {"HSE06": 0.68, "DD-PBE0": 0.7, "r²SCAN": 0.84, "PBEsol": 0.9}, "η_in_HSE06": 0.62}, {"nucleus": "⁹¹Zr", "count": 1, "place_Å": "2.22 -1.68 2.30", "from_the_nearest_atom_with_the_most_spin_Å": 2.13, "neighbours": "7 O at 2.06 to 2.31 Å", "spin_on_each_atom": {"HSE06": -0.007, "DD-PBE0": -0.007, "r²SCAN": -0.007, "PBEsol": -0.005}, "spin_in_its_sphere_in_HSE06": {"s": -0.002, "p": -0.001, "d": -0.006}, "isotropic_a_MHz": {"HSE06": 7.83, "DD-PBE0": 7.36, "r²SCAN": 7.24, "PBEsol": 5.74}, "axial_b_MHz": {"HSE06": 0.37, "DD-PBE0": 0.34, "r²SCAN": 0.31, "PBEsol": 0.24}, "principal_values_in_HSE06_MHz": [8.57, 7.74, 7.18], "axis_of_b_in_HSE06": "0.78 -0.56 0.28", "quadrupole_coupling_eQVzz/h_MHz": {"HSE06": -24.5, "DD-PBE0": -24.5, "r²SCAN": -24.5, "PBEsol": -24.6}, "η_in_HSE06": 0.96}, {"nucleus": "¹⁷O", "count": 1, "place_Å": "1.50 -2.27 0.42", "from_the_nearest_atom_with_the_most_spin_Å": 2.74, "neighbours": "2 Zr at 2.03 to 2.10 Å and 1 Y at 2.16 Å", "spin_on_each_atom": {"HSE06": 0.013, "DD-PBE0": 0.013, "r²SCAN": 0.016, "PBEsol": 0.018}, "spin_in_its_sphere_in_HSE06": {"p": 0.012}, "isotropic_a_MHz": {"HSE06": -2.34, "DD-PBE0": -2.21, "r²SCAN": -3.04, "PBEsol": -1.53}, "core's_part_of_a_in_HSE06_MHz": 1.87, "axial_b_MHz": {"HSE06": -2.49, "DD-PBE0": -2.57, "r²SCAN": -2.95, "PBEsol": -3.03}, "principal_values_in_HSE06_MHz": [-7.32, 0.22, 0.07], "axis_of_b_in_HSE06": "-0.19 0.75 0.63", "quadrupole_coupling_eQVzz/h_MHz": {"HSE06": 1.12, "DD-PBE0": 1.14, "r²SCAN": 1.24, "PBEsol": 1.18}, "η_in_HSE06": 0.96}], "agreement_between_methods": {"about": "Each is against HSE06. The overlap is 1 − Σ|s − s′|/Σ(|s| + |s′|) over all atoms, and is 1 where their spins are the same. The counts and the mean are over the shells above that have a principal value of 5 MHz or more in HSE06, and the mean is of the changes' sizes, in the principal value whose axis lies nearest to that of HSE06's largest. DD-PBE0 has nearly HSE06's share of exact exchange in this host, so their agreement is little test.", "DD-PBE0": {"overlap_of_the_atoms'_spins": 0.99, "shells_with_the_same_sign_of_a": "6 of 6", "same_strongest_shell": true, "mean_change_in_the_largest_principal_value_percent": 5}, "r²SCAN": {"overlap_of_the_atoms'_spins": 0.94, "shells_with_the_same_sign_of_a": "6 of 6", "same_strongest_shell": true, "mean_change_in_the_largest_principal_value_percent": 17}, "PBEsol": {"overlap_of_the_atoms'_spins": 0.84, "shells_with_the_same_sign_of_a": "6 of 6", "same_strongest_shell": true, "mean_change_in_the_largest_principal_value_percent": 27}}, "host_crystal": {"space_group": "P2_1/c", "primitive_cell_Å": ["5.1534 0.0000 -0.0098", "0.0000 5.2249 0.0000", "-0.8617 0.0000 5.2606"], "supercell_matrix": [[-1, -2, -1], [1, -2, 1], [-2, 1, 1]], "nearest_image_Å": 12.5}, "run_times": ["a rough start in PBEsol or PBEsol+U, an HSE06 relaxation, and the couplings in HSE06 and then in the three other methods, in VASP (145 atoms): 18,055 s on 16 vCPUs (AMD EPYC)."]}